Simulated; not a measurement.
{"title": "H• breaking the Ge–Ge chain bond of (*Ge)(*GeF)₂GeF, on Ge(110), with one F on each top Ge atom", "sort": "a radical's attack on a chain bond", "process": "chemical etching, by neutral molecules or atoms in a vacuum, with no ions, light or solvent", "equation": "(*Ge)(*GeF)₂GeF + H(g) → (*Ge)(*GeF)GeHF + *GeF•", "notation": "A star marks an atom that is bound to the rest of the solid, a dot a dangling bond, and (g) one molecule or atom in the gas.", "surface": "Ge(110), with one F on each top Ge atom. It was made from the H-ended face, with F in place of each H.", "molecules": ["H, hydrogen atom"], "series": [{"series": "A radical breaks one of a surface atom's bonds (the surface: Ge(110), with one F on each top Ge atom; the site: 1; the bond: to *GeF (a chain bond); the atom's end groups: F; the atom's bonds to the solid: 3; the atom that the radical attacks: the reacting one)", "what_changes": "the etchant", "here": "H"}, {"series": "A radical breaks one of a surface atom's bonds (the etchant: H; the surface: Ge(110), with one F on each top Ge atom; the site: 1; the atom's end groups: F; the atom's bonds to the solid: 3; the atom that the radical attacks: the reacting one; the kind of bond: one to the solid)", "what_changes": "the bond", "here": "to *GeF (a chain bond)"}, {"series": "A radical breaks one of a surface atom's bonds (the etchant: H; the atom's end groups: F; the atom's bonds to the solid: 3; the atom that the radical attacks: the reacting one; the kind of bond: one to the solid)", "what_changes": "the surface and its site, and where an atom has unlike bonds the one that breaks", "here": "Ge(110), with one F on each top Ge atom; site 1; (*Ge)(*GeF)₂GeF; bond to *GeF (a chain bond)"}, {"series": "A radical breaks one of a surface atom's bonds (the etchant: H; the surface: Ge(110), with one F on each top Ge atom; the site: 1; the atom's end groups at first: F; the atom that the radical attacks: the reacting one; the kind of bond: one to the solid; the earlier steps' gas: F₂)", "what_changes": "the number of earlier steps on that atom, and where an atom has unlike bonds the one that breaks", "here": "0, (*Ge)(*GeF)₂GeF, bond to *GeF (a chain bond)"}], "method": {"slab": "The slab was cut from the bulk crystal, with 5 atomic layers and an H-capped back. The lowest layer and its H are held. For this record DFT relaxed all but the 24 held atoms of the slab's 84 (Ge₆₀H₁₂F₁₂), in a periodic cell of 12.00 by 11.31 Å at 90° (1.36 nm²) that is 25 Å high.", "dft": "Plane-wave PAW DFT, with a cutoff of 570 eV (around which the plane waves fade out), a 2×2 mesh of k-points shifted from Γ by 0.5 and 0.5 of a step, Gaussian smearing of 0.01 eV and a dipole correction. Each gas is one molecule in a box, at the same cutoff. Structures were converged on r²SCAN+rVV10's own forces, to 0.03 eV/Å unless a doubt says otherwise, by our optimiser, in which a learned potential only chooses the next point. Each energy is then a single point with a search for lower electronic states, magnetic ones included. The values in HSE06-D3(BJ), rev-vdW-DF2 and RPBE are such single points on r²SCAN+rVV10's structures, and not those methods' own minima or saddles. RPBE has no dispersion term, so can put a state that dispersion binds, as it does a large adsorbed molecule, far too high.", "search": "Paths were searched with the potential PET-MAD (PET-MAD-S 1.6, learned from r²SCAN without spin), with D3(BJ) added. From 2 choices of reacting atoms it relaxed 80 poses with the bonds half made, tried to climb from 7 of them to saddles, and drove the bonds from 26 other starts, and found 2 paths, repeats included. One of the lowest paths was then tried in DFT. A path, or another reaction altogether, may exist. Beside those counts, a second search from 26 new starts, with another learned potential, offered DFT no further path. Paths that begin after some other reaction were refused. That was so for 17 of the first search's tries, so another reaction may come first. Products with no other broken bond were also sought from every side of the bond. In a further try DFT led the etchant to the bond along 5 open lines, which PET-MAD had helped to choose. On a line, one of the etchant's atoms was held near points 0.2 Å apart while the rest relaxed roughly, and was then let go. Saddles were sought freely from the humps of any line that ended as asked. Of 5 starts, 3 gave the step's new bonds with no other change, and 2 took the etchant to another atom or bond. That gave no whole path that could be used.", "warnings": "The optimiser's points go through the program's interface for dynamics, which can warn of a trajectory's energy whenever the search jumps to an unrelated structure. A real change of electronic state at a given structure shows against its single point, and is then listed as a doubt."}, "known_errors": ["For five abstractions of H from silanes and germane by H or Br atoms in the gas, whose measured activation energies are 0.03 to 0.22 eV, r²SCAN+rVV10 and HSE06-D3(BJ) gave no barrier, and CCSD(T) on r²SCAN+rVV10's paths was 67% too low, so all missed our mark. The highest step of one atom's removal didn't predict the measured activation energies of eight whole etches of Si and SiO₂, and missed our mark. Three of those, all by halogens or their atoms, had a stage for which no path to a stable product was found, and the other five were off by 0.8 eV on average (about 80%).", "In a random 44 steps with a whole barrier, a harder search from another seed moved that by a mean 0.04 eV (3%), and lowered no highest saddle by over 0.05 eV, but in two it found only a barrier 0.3 or 0.5 eV (5 or 48%) higher. Of eight with a partial or stray path, it lowered one by 1.05 eV (75% of those barriers' mean). Of 11 with no barrier, it gave a saddle in one. ", "Energies are electronic ones, extrapolated to no smearing, with no zero-point, thermal or entropy terms and no spin–orbit coupling. They hold for this slab and coverage, and the slab's size wasn't varied for this case.", "So the lack of a path doesn't show that this step is hard."], "doubts": ["Semilocal DFT spreads an unpaired electron too widely, which usually lowers a radical's barriers, and can remove them.", "Some of these results are doubtful; see the notes after them."], "reacting_bonds": {"mechanism_searched": "The radical binds to the reacting Ge atom, and the bond parts. An attack on the bond's other atom is another step.", "where_the_product's_search_began": "directly", "bonds_to_form": ["Ge49–H85"], "bonds_to_break": ["Ge49–Ge55"]}, "outcome": "No path for this step was found, so the barrier is unknown. The search ended thus: “The etchant had already reacted where the path began.” The product is the lowest that a separate search with the potential found, relaxed by DFT.", "values": [{"quantity": "barrier", "definition": "No path was found.", "eV": null}, {"quantity": "reaction energy", "definition": "The energy of the surface after the step less that of the reactants apart. It's negative where the step releases energy.", "eV": null, "withheld_because": ["The surface after the step isn't the equation's product, since Ge49–Ge55 formed again as it relaxed."]}], "states": {"about": "All of these are r²SCAN+rVV10's, unless a key names another method. An atom's number is its place in the cell, and a bonded neighbour is any atom within about 1.3 times the sum of the covalent radii, which at a saddle can be a mere contact. Stiff vibrations are the harmonic ones above 1300 cm⁻¹, of the atoms around the reacting bonds alone. Bader's charges are left out where their basins were doubtful, and on a slab with covalent bonds between like atoms, where their signs can mislead. Löwdin's are on another scale, and are too positive by the electrons that their orbitals miss, as their mean shows. Atoms' moments are Hirshfeld's. A slab's gap and edges are those of the whole thin slab at its k-points, surface states and underside included, so they aren't the material's own. Those points omit Γ, so they can overstate even the slab's gap, and serve only to compare states. The dipole is the whole cell's, and is positive where its positive end is on top.", "in_order": [{"state": "the surface before the step", "is": "a minimum", "lengths_Å": {"Ge49–Ge55": 2.43}, "bonded_neighbours_Å": {"Ge49": "F73 1.73, Ge57 2.43, Ge55 2.43, Ge45 2.45", "Ge55": "F79 1.73, Ge53 2.43, Ge49 2.43, Ge38 2.45"}, "loewdin_charges_e": {"Ge49": 0.57, "Ge55": 0.58, "mean of all atoms": 0.03}, "gap_eV": {"r²SCAN+rVV10": 2.06, "HSE06-D3(BJ)": 2.45}, "band_edges_from_the_vacuum_eV": {"r²SCAN+rVV10": {"highest_filled": -7.53, "lowest_empty": -5.47}, "HSE06-D3(BJ)": {"highest_filled": -7.82, "lowest_empty": -5.37}}, "dipole_e_Å": -1.92}, {"state": "the arriving gas", "is": "an atom of H", "bonded_neighbours_Å": {"H85": "none"}, "loewdin_charges_e": {"H85": 0.0, "mean of all atoms": 0.0}, "moments_muB": {"molecule": 1.0, "H85": 1.0}}, {"state": "the surface after the step", "is": "a minimum", "lengths_Å": {"Ge49–H85": 1.53, "Ge49–Ge55": 2.79}, "stiff_vibrations_per_cm": [2101], "bonded_neighbours_Å": {"Ge49": "H85 1.53, F73 1.83, Ge57 2.46, Ge45 2.47, Ge55 2.79", "Ge55": "F79 1.73, Ge38 2.45, Ge53 2.47, Ge49 2.79", "H85": "Ge49 1.53"}, "loewdin_charges_e": {"Ge49": 0.49, "Ge55": 0.57, "H85": 0.04, "mean of all atoms": 0.03}, "moments_muB": {"cell": 1.0, "Ge55": 0.29}, "gap_eV": {"r²SCAN+rVV10": 0.43, "HSE06-D3(BJ)": 0.73}, "band_edges_from_the_vacuum_eV": {"r²SCAN+rVV10": {"highest_filled": -7.19, "lowest_empty": -6.76}, "HSE06-D3(BJ)": {"highest_filled": -7.49, "lowest_empty": -6.76}}, "dipole_e_Å": -1.81}]}, "structures": {"about": "Positions in Å of the reacting groups and the atoms that hold them, with the vacuum along +z. The minima and saddles are r²SCAN+rVV10's. The slab is periodic in its plane, so two bonded atoms may be printed a cell apart.", "the surface before the step": "Ge38 4.00 4.24 13.22; Ge45 6.00 0.00 13.22; Ge49 6.00 1.43 15.21; Ge53 2.00 1.43 15.21; Ge55 4.00 2.81 15.22; Ge57 8.00 2.81 15.22; F73 6.00 0.36 16.57; F79 4.00 3.88 16.58", "the surface after the step": "Ge38 4.00 4.28 13.18; Ge45 5.96 -0.01 13.25; Ge49 6.27 1.09 15.44; Ge53 2.05 1.41 15.16; Ge55 4.09 2.80 15.13; Ge57 7.93 2.89 15.26; F73 7.71 0.00 15.74; F79 4.03 3.80 16.55; H85 5.48 0.69 16.69"}, "notes_on_the_results": {"doubts": ["One of the potential's lowest adsorbed complexes reacted as DFT relaxed it, by this step or another, so there may be a way with no barrier."]}, "run_times": ["r²SCAN+rVV10 relaxation, with the learned potential PET-MAD choosing the steps, 8 runs (84 to 85 atoms): 72 to 2,367 s each on 16 vCPUs (AMD EPYC, AMD EPYC 9755, Intel Xeon, Intel Xeon 6975P-C).", "r²SCAN+rVV10 single point, with a search for lower electronic states, 10 runs (84 to 85 atoms): 165 to 1,059 s each on 16 vCPUs (AMD EPYC, AMD EPYC 9755, Intel Xeon, Intel Xeon 6975P-C).", "search for the step's paths with the learned potential PET-MAD and D3(BJ), 2 runs (85 atoms): 255 to 3,160 s each on 16 vCPUs (AMD EPYC, Intel Xeon).", "starts for a second search with the learned potential PET-MAD and D3(BJ), 2 runs (85 atoms): 125 to 250 s each on 8 vCPUs (AMD EPYC, Intel Xeon).", "searches for saddles and their ends with a learned potential, and not DFT, 2 runs (85 atoms): 4 to 26 s each on one shared H100.", "r²SCAN+rVV10 relaxation of a molecule in the DFT code, with the learned potential PET-MAD choosing the steps (1 atoms): 28 s on 8 vCPUs (AMD EPYC).", "r²SCAN+rVV10 single point of a molecule in the DFT code, with a search for lower electronic states (1 atoms): 33 s on 8 vCPUs (AMD EPYC).", "r²SCAN+rVV10 search for saddles and their ends in the DFT code, with the learned potential PET-MAD choosing the steps, 3 runs (85 atoms): 1,004 to 11,743 s each on 16 vCPUs (AMD EPYC, AMD EPYC 9755, Intel Xeon).", "search for the lowest product with the learned potential PET-MAD and D3(BJ) (85 atoms): 422 s on 16 vCPUs (Intel Xeon).", "rev-vdW-DF2 single point of a molecule in the DFT code, with a search for lower electronic states (1 atoms): 14 s on 8 vCPUs (AMD EPYC).", "RPBE single point of a molecule in the DFT code, with a search for lower electronic states (1 atoms): 9 s on 8 vCPUs (AMD EPYC).", "HSE06-D3(BJ) single point of a molecule in the DFT code, with a search for lower electronic states (1 atoms): 10 s on 8 vCPUs (AMD EPYC).", "rev-vdW-DF2 single point, with a search for lower electronic states, 3 runs (84 to 85 atoms): 167 to 302 s each on 16 vCPUs (AMD EPYC, AMD EPYC 9755).", "RPBE single point, with a search for lower electronic states, 3 runs (84 to 85 atoms): 112 to 187 s each on 16 vCPUs (AMD EPYC, Intel Xeon).", "HSE06-D3(BJ) single point, with a search for lower electronic states, 3 runs (84 to 85 atoms): 28 to 31 s each on one H100.", "r²SCAN+rVV10 force constants by finite differences in the DFT code, 4 runs (84 to 85 atoms): 475 to 5,688 s each on 16 vCPUs (AMD EPYC, Intel Xeon).", "r²SCAN+rVV10 force constants by finite differences in the DFT code (1 atoms): 32 s on 8 vCPUs (AMD EPYC).", "single points on a second search's paths with the learned potential PET-MAD and D3(BJ) (85 atoms): 30 s on 4 vCPUs (Intel Xeon).", "single points of a molecule or a capped cluster in HSE06-D3(BJ), ωB97M-V, r²SCAN+rVV10, in a triple-zeta basis, in the DFT code, 3 runs (1 to 24 atoms): 4 to 67 s each on 8 vCPUs (AMD EPYC, Intel Xeon).", "search for open lines to the bond with the learned potential PET-MAD and D3(BJ) (85 atoms): 297 s on 16 vCPUs (AMD EPYC).", "r²SCAN+rVV10 search for a direct attack in the DFT code, with the learned potential PET-MAD choosing the steps, 5 runs (85 atoms): 1,371 to 9,702 s each on 16 vCPUs (AMD EPYC, AMD EPYC 9755, Intel Xeon, Intel Xeon 6975P-C).", "search for an intact product with the learned potential PET-MAD and D3(BJ) (85 atoms): 269 s on 16 vCPUs (Intel Xeon)."]}